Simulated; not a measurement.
{"formula": "K2BiAuCl6", "space_group": "P1", "property": "electric field gradients and quadrupole couplings", "method": {"name": "r²SCAN+rVV10", "program": "dft", "known_error": "These runs use's own PAW data, which differ from the ground state's."}, "notes": ["Spin–orbit coupling is left out, which can move the gradients at and beside Bi and Au. In our tests it moved some heavy elements' by next to nothing, and Bi's in Bi₂Se₃ by over half.", "The remaining notes are on the crystal's structure and ground state.", "Without spin–orbit coupling, the gap in r²SCAN+rVV10 of a compound of Pb, Bi or Po can be far wider than the real one, as it is in PbTe and Bi₂Te₃.", "With spin–orbit coupling a gap in r²SCAN+rVV10 is usually too narrow, so it needn't be nearer the real one than the gap without."], "caution": "The crystal's structure or ground state is in some doubt; see the notes after the results.", "structure": {"cell": {"a": 7.595, "b": 7.637, "c": 7.354, "alpha": 118.05, "beta": 90.86, "gamma": 121.61}, "sites": [["K", "1a", 0, 0, 0], ["K", "1a", 0.4996, 0.9452, 0.427], ["Bi", "1a", 0.7222, 0.4005, 0.1306], ["Au", "1a", 0.1686, 0.3941, 0.8195], ["Cl", "1a", 0.0575, 0.4912, 0.3591], ["Cl", "1a", 0.3549, 0.2324, 0.7996], ["Cl", "1a", 0.4737, 0.3094, 0.3589], ["Cl", "1a", 0.5666, 0.9239, 0.8578], ["Cl", "1a", 0.8551, 0.8727, 0.3387], ["Cl", "1a", 0.9437, 0.5099, 0.8321]], "relaxed_in": "r²SCAN+rVV10", "starting_structure": "a calculated one from the Alexandria database"}, "values": {"sites": {"K1": {"Vzz_1e21_V_per_m2": 0.86, "asymmetry": 0.54, "isotope": "39K", "quadrupole_coupling_size_MHz": 1.25, "highest_NQR_line_MHz": 0.655}, "K2": {"Vzz_1e21_V_per_m2": 1.28, "asymmetry": 0.42, "isotope": "39K", "quadrupole_coupling_size_MHz": 1.86, "highest_NQR_line_MHz": 0.96}, "Bi": {"Vzz_1e21_V_per_m2": -7.15, "asymmetry": 0.54, "Vzz_axis": "towards a neighbouring Cl", "isotope": "209Bi", "quadrupole_coupling_size_MHz": 72.9, "highest_NQR_line_MHz": 11.9}, "Au": {"Vzz_1e21_V_per_m2": -36.2, "asymmetry": 0.16, "isotope": "197Au", "quadrupole_coupling_size_MHz": 479, "highest_NQR_line_MHz": 240}, "Cl1": {"Vzz_1e21_V_per_m2": 12.2, "asymmetry": 0.07, "isotope": "35Cl", "quadrupole_coupling_size_MHz": 24.0, "highest_NQR_line_MHz": 12.0}, "Cl2": {"Vzz_1e21_V_per_m2": 16.9, "asymmetry": 0.27, "isotope": "35Cl", "quadrupole_coupling_size_MHz": 33.4, "highest_NQR_line_MHz": 16.9}, "Cl3": {"Vzz_1e21_V_per_m2": 12.3, "asymmetry": 0.11, "isotope": "35Cl", "quadrupole_coupling_size_MHz": 24.3, "highest_NQR_line_MHz": 12.2}, "Cl4": {"Vzz_1e21_V_per_m2": 9.07, "asymmetry": 0.21, "isotope": "35Cl", "quadrupole_coupling_size_MHz": 17.9, "highest_NQR_line_MHz": 9.03}, "Cl5": {"Vzz_1e21_V_per_m2": 8.72, "asymmetry": 0.04, "isotope": "35Cl", "quadrupole_coupling_size_MHz": 17.2, "highest_NQR_line_MHz": 8.61}, "Cl6": {"Vzz_1e21_V_per_m2": 15.0, "asymmetry": 0.36, "isotope": "35Cl", "quadrupole_coupling_size_MHz": 29.7, "highest_NQR_line_MHz": 15.2}}}, "ground_state": {"method": "r²SCAN+rVV10", "program": "dft", "energy_above_hull_meV_per_atom": 86, "magnetic_order": "none"}, "notes_on_the_results": {"notes": ["The gradients are for atoms at rest. Vzz is the tensor's principal value of largest size. A coupling is the size of eQVzz/h, for the isotope's tabulated quadrupole moment Q (Stone, IAEA, INDC(NDS)-0833, 2021, and for Bi arXiv:2503.19488). A site's number counts its element's sites in the structure's order.", "By Löwdin's projections in the DFT code, Bi's p orbital along the axis of Vzz holds 0.64 electrons, and the two across it 0.61 each on average. These counts move charge from anions to cations, so they compare only between sites with like neighbours, and to about 0.03 electron. In our tests an imbalance of under 0.2 electron followed the gradient poorly.", "The gradient at Au is less sure than the known error says. Those of linear gold(I) were 11 to 38% too small, and those of square-planar gold(III) up to 1.9 mm/s off, most of all where the measured one is near zero.", "The remaining notes are on the crystal's structure and ground state.", "The crystal's relaxation moved far from the starting structure."]}, "run_times": {"this_property": ["r²SCAN+rVV10 single point with electric field gradients (10 atoms, 5×5×5 k-mesh): 53 s on 4 vCPUs (Intel Xeon).", "r²SCAN+rVV10 single point (10 atoms, 5×5×5 k-mesh): 33 s on 16 vCPUs (Intel Xeon).", "Together these used 12 vCPU-minutes."]}}